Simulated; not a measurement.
{"formula": "LiScAs2O7", "space_group": "C2", "property": "elastic stiffness", "method": {"name": "r²SCAN, from the stresses under small strains with the atoms relaxed, at 0 K", "program": "dft", "known_error": "In our tests of r²SCAN on semiconductors and insulators without moments, the bulk modulus was typically 6% from the measured one (167 crystals), and the shear modulus 4%, mostly too high (57)."}, "notes": ["The remaining notes are on the crystal's structure and ground state.", "The gap in r²SCAN is typically 20 to 30% too narrow, by our tests."], "caution": "Some of these results are doubtful; see the notes after them.", "structure": {"cell": {"a": 6.794, "b": 8.557, "c": 4.857, "beta": 103.97}, "sites": [["Li", "2a", 0, 0, 0], ["Sc", "2a", 0, 0.3798, 0], ["As", "4c", 0.2161, 0.7141, 0.409], ["O", "2b", 0, 0.7861, 0.5], ["O", "4c", 0.1116, 0.1957, 0.2814], ["O", "4c", 0.1755, 0.5415, 0.2506], ["O", "4c", 0.2475, 0.857, 0.1872]], "relaxed_in": "r²SCAN", "starting_structure": "a calculated one from the Materials Project"}, "values": {"bulk_modulus_GPa": null, "shear_modulus_GPa": null, "young_modulus_GPa": null, "poisson_ratio": null, "elastically_stable": null, "elastic_constants_GPa": null, "density_g_per_cm3": 3.8}, "ground_state": {"method": "r²SCAN", "program": "dft", "energy_above_hull_meV_per_atom": 0, "magnetic_order": "none"}, "notes_on_the_results": {"notes": ["A strain of about 1% moves atoms by up to 0.49 Å, too far for the stresses to be taken as linear in it, so there are no reliable elastic constants. The crystal is very soft along that motion, or unstable. Atoms of the site Li move furthest, one of them roughly along [10−2], under the strain ε₅ = +1.5%, ε₆ = −1.5% (x along a and y in the plane of a and b).", "A linear fit to the stresses all the same gives, in GPa, C₁₁ = 146, C₁₂ = 48.9, C₁₃ = 63.3, C₂₂ = 149, C₂₃ = 86.2, C₃₃ = 177, C₄₄ = 46.3, C₅₅ = 59.7, C₆₆ = 23.0, C₁₅ = −23.1, C₂₅ = 9.6, C₃₅ = 5.9, C₄₆ = −6.1 (atoms relaxed under strains of about 1%, x along a and y in the plane of a and b). Hill's mean of those gives a bulk modulus of 94.8 GPa and a shear modulus of 40.6 GPa. These numbers may be far off, and don't count as results."]}, "run_times": {"this_property": ["r²SCAN relaxation in a fixed cell for the elastic constants, 8 runs (11 atoms, 144 k-points): from 17 s (6 steps) to 48 s (12 steps) on 16 vCPUs (AMD EPYC), summing to 4.3 min."]}}